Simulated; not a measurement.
{"formula": "Sr2MnWO6", "space_group": "P2_1/c", "property": "Raman spectrum", "method": {"name": "harmonic modes at Γ, from force constants by displacements in r²SCAN+U, and Raman tensors by perturbation theory in PBEsol, with Placzek's formula for a powder's areas at 532 nm and 300 K, off resonance", "program": "The DFT code, with our own scripts for the modes, their symmetries and their areas", "known_error": "In our tests on 11 magnets with a gap, ten of them with a U, half of 62 measured Raman lines were met within 1.2%, and nine in ten within 3.8%."}, "notes": ["Strongest means of largest area. Widths aren't calculated, and a narrow line may stand taller.", "At third order the DFT code takes a magnet only in a GGA without a U, whose gap is usually far too narrow, and the response may then be several times too large. So the lines' areas, the permittivity and any longitudinal frequency are unsettled, and nothing that rests on them counts as a value.", "Only a few kinds of bond are examined in naming a mode's motion, so it may also stretch others.", "Scattering by magnons is left out.", "The values leave out spin–orbit coupling.", "The remaining notes are on the crystal's structure and ground state.", "In our tests on oxides of divalent Mn or Ni, the gap in r²SCAN with a U was mostly too narrow, by up to 1.8 eV.", "r²SCAN+U can choose the wrong magnetic order, or give one to a crystal that really has none."], "caution": "Some of these results are doubtful; see the notes after them.", "structure": {"cell": {"a": 5.679, "b": 5.694, "c": 9.819, "beta": 125.24}, "sites": [["Sr", "4e", 0.2543, 0.028, 0.7495], ["Mn", "2a", 0, 0, 0], ["W", "2d", 0.5, 0, 0.5], ["O", "4e", 0.2006, 0.0135, 0.2648], ["O", "4e", 0.2665, 0.7041, 0.0325], ["O", "4e", 0.3332, 0.2323, 0.0347]], "relaxed_in": "r²SCAN+U (U = 1.7 eV on Mn and 3 eV on W)", "starting_structure": "a measured one from the Crystallography Open Database"}, "values": {"lines_allowed_by_symmetry": 24, "strongest_line_cm-1": null, "strongest_line_percent_of_area": null, "strongest_line_efficiency_1e-9_per_cm_per_sr": null, "total_efficiency_1e-9_per_cm_per_sr": null, "lines": [{"frequency_cm-1": 91, "symmetry": "Ag", "area_percent_of_strongest": null, "kinetic_energy_and_motion": "Sr 70%, O 30%"}, {"frequency_cm-1": 108, "symmetry": "Bg", "area_percent_of_strongest": null, "kinetic_energy_and_motion": "Sr 70%, O 30%"}, {"frequency_cm-1": 109, "symmetry": "Ag", "area_percent_of_strongest": null, "kinetic_energy_and_motion": "Sr 53%, O 47%"}, {"frequency_cm-1": 121, "symmetry": "Bg", "area_percent_of_strongest": null, "kinetic_energy_and_motion": "O 68%, Sr 32%; turns WO₆ groups"}, {"frequency_cm-1": 130, "symmetry": "Bg", "area_percent_of_strongest": null, "kinetic_energy_and_motion": "O 72%, Sr 28%; turns WO₆ groups"}, {"frequency_cm-1": 136, "symmetry": "Ag", "area_percent_of_strongest": null, "kinetic_energy_and_motion": "Sr 96%"}, {"frequency_cm-1": 144, "symmetry": "Bg", "area_percent_of_strongest": null, "kinetic_energy_and_motion": "Sr 78%, O 22%"}, {"frequency_cm-1": 167, "symmetry": "Bg", "area_percent_of_strongest": null, "kinetic_energy_and_motion": "Sr 78%, O 22%"}, {"frequency_cm-1": 168, "symmetry": "Ag", "area_percent_of_strongest": null, "kinetic_energy_and_motion": "Sr 70%, O 30%"}, {"frequency_cm-1": 209, "symmetry": "Ag", "area_percent_of_strongest": null, "kinetic_energy_and_motion": "O 95%; turns WO₆ groups"}, {"frequency_cm-1": 235, "symmetry": "Ag", "area_percent_of_strongest": null, "kinetic_energy_and_motion": "O 94%; turns WO₆ groups"}, {"frequency_cm-1": 253, "symmetry": "Bg", "area_percent_of_strongest": null, "kinetic_energy_and_motion": "O 88%; turns WO₆ groups"}, {"frequency_cm-1": 388, "symmetry": "Ag", "area_percent_of_strongest": null, "kinetic_energy_and_motion": "O 100%; bends WO₆ groups"}, {"frequency_cm-1": 411, "symmetry": "Bg", "area_percent_of_strongest": null, "kinetic_energy_and_motion": "O 99%; bends WO₆ groups"}, {"frequency_cm-1": 432, "symmetry": "Bg", "area_percent_of_strongest": null, "kinetic_energy_and_motion": "O 100%; bends WO₆ groups"}, {"frequency_cm-1": 440, "symmetry": "Ag", "area_percent_of_strongest": null, "kinetic_energy_and_motion": "O 100%; bends WO₆ groups"}, {"frequency_cm-1": 445, "symmetry": "Ag", "area_percent_of_strongest": null, "kinetic_energy_and_motion": "O 100%; bends WO₆ groups"}, {"frequency_cm-1": 466, "symmetry": "Bg", "area_percent_of_strongest": null, "kinetic_energy_and_motion": "O 100%; bends WO₆ groups"}, {"frequency_cm-1": 571, "symmetry": "Ag", "area_percent_of_strongest": null, "kinetic_energy_and_motion": "O 100%; stretches W–O antisymmetrically"}, {"frequency_cm-1": 574, "symmetry": "Bg", "area_percent_of_strongest": null, "kinetic_energy_and_motion": "O 100%; stretches W–O antisymmetrically"}, {"frequency_cm-1": 575, "symmetry": "Ag", "area_percent_of_strongest": null, "kinetic_energy_and_motion": "O 100%; stretches W–O antisymmetrically"}, {"frequency_cm-1": 714, "symmetry": "Bg", "area_percent_of_strongest": null, "kinetic_energy_and_motion": "O 99%; stretches W–O antisymmetrically"}, {"frequency_cm-1": 801, "symmetry": "Bg", "area_percent_of_strongest": null, "kinetic_energy_and_motion": "O 100%; stretches W–O symmetrically"}, {"frequency_cm-1": 814, "symmetry": "Ag", "area_percent_of_strongest": null, "kinetic_energy_and_motion": "O 100%; stretches W–O symmetrically"}], "optical_modes_by_where_symmetry_allows_them": {"Raman": "12Ag + 12Bg", "infrared": "17Au + 16Bu"}, "mean_electronic_permittivity_in_PBEsol": null}, "ground_state": {"method": "r²SCAN+U", "program": "dft", "energy_above_hull_meV_per_atom": 0, "magnetic_order": "antiferromagnetic"}, "notes_on_the_results": {"notes": ["By the unsettled areas, the line of largest area, at 814 cm⁻¹ and of symmetry Ag, has an efficiency of 17876 × 10⁻⁹ per cm and steradian, and 83% of the area of all the lines. Together, they have 21534 × 10⁻⁹ per cm and steradian.", "In the vibration at 814 cm⁻¹, with the largest move of an atom taken as 0.1 Å, the first-order changes of length include +0.10 Å for W–O (1.92 to 1.93 Å long), −0.10 to −0.09 Å for Mn–O (2.16 to 2.17 Å long) and −0.03 to 0.00 Å for Sr–O (2.52 to 2.82 Å long, and changing most at 2.54).", "For the three strongest lines by the unsettled areas, the sites with at least 15% of the kinetic energy are: O1 (34%), O2 (34%) and O3 (32%) in the Ag line at 814 cm⁻¹; O3 (52%) and O2 (48%) in the Bg line at 574 cm⁻¹; O3 (62%) and O1 (35%) in the Ag line at 571 cm⁻¹. An element's sites are numbered in the structure's order.", "With a least direct gap of only 0.95 eV in PBEsol, the Raman strengths are rough, and in our test a gap of 1.2 eV gave ZnO the wrong strongest line. They grow fast as a gap narrows, so any error in the gap shows in them, and a laser of 2.33 eV that is near the real gap, or above it, gives other strengths, by resonance.", "A separate calculation of its harmonic spectrum, by frozen waves, found no imaginary mode at its own wavevectors.", "The remaining notes are on the crystal's structure and ground state.", "In rougher runs, whose k-points may differ, another magnetic order lies only 2.7 meV per Mn above the one that is given, and has a gap in r²SCAN+U that is about 0.4 eV narrower."]}, "run_times": {"this_property": ["r²SCAN+U finite-difference Γ-point phonons with their ground state (40 atoms, 32 k-points, spin-polarised): 70 min on 16 vCPUs (AMD EPYC).", "PBEsol single point (40 atoms, 16 k-points, spin-polarised): 36 s on 4 vCPUs (AMD EPYC).", "PBEsol single point (40 atoms, 80 k-points, spin-polarised): 89 s on 16 vCPUs (Intel Xeon).", "PBEsol DFPT Raman tensors and χ⁽²⁾ with their ground state (40 atoms, 36 k-points, 96-point k-mesh for the field's response in a reduced basis, spin-polarised): 63 min on 32 vCPUs (AMD EPYC).", "PBEsol single point with band energies, 2 runs (40 atoms, 80 k-points, spin-polarised): 49 s (bands at 21 k-points) and 87 s (bands at 108 k-points) on 16 vCPUs (AMD EPYC).", "Together these used 53 vCPU-hours."]}}